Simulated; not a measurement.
{"formula": "Li4MnNbW2O12", "space_group": "P1", "property": "refractive index and optical absorption", "method": {"name": "r²SCAN+U by independent particles, moved to HSE06's gap, without excitons, local fields, phonons or spin–orbit coupling", "program": "dft", "known_error": "We have no test on magnets, and in our tests on 54 other crystals with direct gaps over 1.2 eV, it missed the refractive index measured below the gap by 3% on average."}, "notes": ["The onsets share the error of HSE06's gap. In our tests on 44 magnetic insulators of 3d metals, HSE06 missed the measured gap, mostly an edge of absorption, by 0.7 eV on average, and was usually too wide.", "The remaining notes are on the crystal's structure and ground state.", "In our tests on oxides, the gap in r²SCAN with a U missed measured ones by 0.5 eV on average, and was about as often too wide as too narrow.", "r²SCAN+U can choose the wrong magnetic order, or give one to a crystal that really has none."], "caution": "Some of these results are doubtful; see the notes after them.", "structure": {"cell": {"a": 5.039, "b": 5.364, "c": 7.585, "alpha": 94.9, "beta": 90.83, "gamma": 90}, "sites": [["Li", "1a", 0, 0, 0], ["Li", "1a", 0.0016, 0.0202, 0.4612], ["Li", "1a", 0.5037, 0.4776, -0.0018], ["Li", "1a", 0.512, 0.4661, 0.4726], ["Mn", "1a", 0.5039, 0.0643, 0.1954], ["Nb", "1a", 0.0023, 0.5481, 0.7174], ["W", "1a", 0.015, 0.5703, 0.2133], ["W", "1a", 0.4965, 0.0445, 0.6933], ["O", "1a", 0.1311, 0.5917, 0.4416], ["O", "1a", 0.184, 0.8989, 0.7542], ["O", "1a", 0.2026, 0.2789, 0.1307], ["O", "1a", 0.3021, 0.7675, 0.1294], ["O", "1a", 0.3293, 0.3995, 0.7563], ["O", "1a", 0.3769, 0.1078, 0.465], ["O", "1a", 0.6379, 0.0951, 0.9175], ["O", "1a", 0.6876, 0.7653, 0.6193], ["O", "1a", 0.7048, 0.3843, 0.2434], ["O", "1a", 0.8133, 0.2669, 0.6194], ["O", "1a", 0.8201, 0.88, 0.2412], ["O", "1a", 0.877, 0.5809, 0.9455]], "relaxed_in": "r²SCAN+U (U = 1.7 eV on Mn and 3 eV on W)", "starting_structure": "a calculated one from the Materials Project"}, "values": {"refractive_index_at_long_wavelengths": 2.21, "electronic_permittivity": 4.89, "refractive_index_at_589_nm": 2.32, "refractive_index_at_589_nm_by_polarisation": {"at 14° from c": 2.24, "at 17° from a": 2.35, "nearly perpendicular to the ac plane": 2.36}, "birefringence_at_long_wavelengths": 0.082, "birefringence_at_589_nm": 0.126, "abbe_number": null, "onset_of_direct_absorption_at_1_per_μm_eV": 2.82, "onset_above_band_gap_eV": 0.69, "onset_of_direct_absorption_at_10_per_μm_eV": 3.79, "direct_absorption_at_589_nm_per_μm": 0, "efficiency_of_an_ideal_solar_cell_0.5_μm_thick_by_direct_absorption_percent": 10.6}, "ground_state": {"method": "r²SCAN+U", "program": "dft", "energy_above_hull_meV_per_atom": 35, "magnetic_order": "antiferromagnetic"}, "notes_on_the_results": {"notes": ["Every transition is moved up by 1.28 eV, which makes the least direct gap 2.19 eV, as in HSE06. The band gap in HSE06 is 2.13 eV, and without phonons nothing is absorbed between the two. The calculated cell, of 40 atoms, is nearly 4 copies of a smaller one, whose bands it folds together, so the least direct gap here may be an indirect gap of that smaller cell.", "The transition across r²SCAN+U's least direct gap is weak: its Kane energy 2|p|²/m is 0.02 eV, as a mean over polarisations. The first transition at that point whose mean Kane energy is 1 eV or more lies 2.81 eV higher.", "Direct absorption that is under 1 per μm, but can still matter in a thick piece, begins at the least direct gap of 2.19 eV.", "Some polarisation reaches 1 per μm at 2.24 eV, and at 3.74 eV all of them do, a spread of 1.50 eV. The first polarisation lies at 15° from b and the last nearly perpendicular to the ab plane, 90° apart. In between, the strongest absorption falls back to 0.95 per μm, at 3.14 eV.", "Up to 9 eV, the mean ε₂, smoothed by 0.1 eV, has peaks of 0.38 at 3.0 eV, 1.7 at 4.2 eV and 8.3 at 6.6 eV.", "The mean index rises by 0.0691 from 656 to 486 nm, for an Abbe number of 19.1, which doesn't count, since the crystal absorbs at or near those wavelengths.", "Sunlight (AM1.5G) offers 12.0 mA/cm² above the band gap of 2.13 eV, of which a film 500 nm thick on a mirror, with no reflection at its front, absorbs 6.3 by direct transitions. With only the radiative loss of a perfect absorber with that gap, a film's efficiency would be 10.6%. That is as uncertain as the absorption near the edge.", "The shift exceeds the gap that it corrects, so the strength of the absorption near the edge is uncertain. Where that absorption is strong, the index is uncertain too, even at long wavelengths. In a magnet one shift for all transitions is crude, and those within an ion's own shell, which colour many such crystals, are missing. If p, d or f levels of W form a band edge, spin–orbit coupling mixes them, which can brighten a weak or forbidden transition, though not one that parity forbids, and can shrink the spread between polarisations."]}, "run_times": {"this_property": ["HSE06 single point with band energies (40 atoms, 16 k-points, bands at 4 k-points, spin-polarised): 2.6 min on 16 vCPUs (Intel Xeon).", "r²SCAN+U single point with independent-particle optics (40 atoms, 96 k-points, 279 bands, k·p interpolation between the k-points, spin-polarised): 9.9 min on 16 vCPUs (Intel Xeon).", "r²SCAN+U single point with independent-particle optics (40 atoms, 96 k-points, 1 k-point for the optics, 89 empty bands, spin-polarised): 2.6 min on 16 vCPUs (Intel Xeon).", "Together these used 4.0 vCPU-hours."]}}